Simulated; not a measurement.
{"property": "capture of carriers at a defect's level", "host": "silicon", "formula": "Si", "space_group": "Fd-3m", "defect": "Fe on a site of Si", "symbol": "Fe_Si", "level": "(0/-1)", "series": ["Capture at the levels of Fe_Si in silicon", "Capture at the (0/-1) level of Fe_Si in silicon, alone and with a neighbouring defect", "Capture at the (0/-1) level of defects on a site of Si in silicon", "Capture at the (0/-1) level of Fe on a group-IV site, in several hosts"], "method": "Every value is calculated by DFT, and not measured, in our plane-wave PAW DFT code. Each is under its method's name: the screened hybrid HSE06; DD-r²SCAN, which is r²SCAN with a share of 1/ε∞ = 0.089 of unscreened exact exchange; the middle-range hybrid HISS; or plain r²SCAN, whose gap is too narrow. The cell has 216 sites, on r²SCAN's lattice, with a shifted 2×2×2 k-mesh and smooth cutoffs centred on 390 eV (HSE06 and HISS) and 510 eV (DD-r²SCAN and r²SCAN). Each charge's start came from a search of many sites, shapes and spins in r²SCAN and HSE06. HSE06 relaxed those starts. To find two states that a downhill path joins, one charge's structure is then given the other charge and relaxed. Each method relaxed both states at those spins, and followed each along the line through the minima, with closed shells kept unpolarised. Lower electronic states were searched for at both minima's structures, and not at the other points. The points take a looser SCF tolerance than the default, which moved a test's energy by under 0.2 meV. Where the carrier leaves its orbital on the defect, the difference of the two curves is extended as a straight line. Levels have Kumagai and Oba's correction (Phys. Rev. B 89, 195205), and count from that method's own band edges. Cross-sections follow Alkauskas, Yan and Van de Walle (Phys. Rev. B 90, 075202), on each method's anharmonic curves. All take HSE06's electron–phonon coupling with the bands within 26 meV of the edge, uncorrected for the cell's charge, and a point charge's Sommerfeld factor at HSE06's harmonic mean mass. That analysis is by our own code. There is no spin–orbit coupling, dispersion term, vibrational entropy or narrowing of the gap by vibrations.", "lab_check": {"result": "This kind missed most of the marks that were set before it was compared with measurements. Only its levels passed. The figures are HSE06's, mostly for Si, Ge and GaN, and no gate oxide or silicon nitride was checked.", "levels": "Passed in HSE06 and DD-r²SCAN, and missed in the other two. 55 of 57 were found, and missed by 0.13 eV on average (10% of the gap), and by up to 0.67. DD-r²SCAN's missed by 0.13, HISS's by 0.18 and r²SCAN's by 0.28. Differences within a host missed by 0.14 eV, which is 90% of their mean size, though those over 0.2 eV had the right sign in 93% of pairs. The only three in oxides (Ga₂O₃ and ZnO) were all about 0.4 eV too shallow (34 to 71% of their depth). HSE06's gaps of GaN and AlN are 8% too narrow, and the other hybrids' 5 to 16% too wide. Oxides' gaps may be further off.", "relaxation_energies": "Missed. 20 were too large by 0.17 eV on average (53% of the measured mean), as an offset and not a factor, and the other hybrids' were larger still. In GaN about 0.07 eV of that comes from how the measured ones are defined. Changes within a host were good to 28%, and those over 0.1 eV had the right sign in 96% of pairs. Ten phonon energies were 37% too low, largely as they leave out the ions beyond the cell.", "light": "Missed. All 16 energies were too low, by 0.45 eV on average (17%; DD-r²SCAN's missed by 12% and HISS's by 11%) and by up to 1.3 in ZnO, though changes over 0.2 eV within a host all had the right sign. Ten widths in GaN were within 11% on average, but their order was unreliable.", "cross_sections": "Missed badly. 30 of 44 got a value. The 16 that release under three times their relaxation energy were off by a median factor of 10, and by up to 10⁵. The other 14 were off by a median factor of about 6,000, and by up to 10¹⁰ or more, nearly all too low, as were all 7 at attractive centres.", "barriers": "Missed. The cross-sections' own had a value for only 11, which missed by 0.02 eV on average, or as much as their size. Of the 16 classical barriers on the curves, 8 were under 0.1 eV, and the rest were 0.12 to 2.3 eV. So a high barrier or a small cross-section here doesn't show that the real capture is slow."}, "known_error": "A random sample, of 69 levels of 25 defects, was repeated in HSE06 in a cell about twice as large, at one k-point. In gaps over 2 eV the levels moved by 0.3% of the gap on average, the relaxation energies by 1.5% of their mean and the barriers by 5% of theirs. In narrower gaps those were 1.3%, 7% and 27%, the last mostly in a few cases. Cross-sections typically moved under twofold, but at worst by over 10⁵ (in Ge). By the later, fuller set of those repeats, about one in nine distances between the minima, and one in seven Huang–Rhys factors, moved by 10% or more. Searching 26 crossings in all coordinates changed their barriers by about 20% of their mean, and lowered 5 by over 0.1 eV. In a small cell, VASP's HSE06 repeated 172 sums of the two relaxation energies to 0.3% of their mean in the wider gaps, and to 0.5% in the narrower. In one more it ended in another electronic state, and was 55% higher. A barrier that rests on an extended curve is rough. Searching 47 defects again, with three times the random moves, found a state that was over 0.1 eV lower at 5 of their 154 stable charges (3%), all in oxides.", "definitions": "Q is the mass-weighted distance along the straight line from the higher charge's minimum (x = 0) to the lower's (x = 1). A charge's relaxation energy is its energy at the other's structure above its own minimum. Its phonon energy is from the cell's curvature along Q about that minimum, and its Huang–Rhys factor counts the phonons in its relaxation. A barrier on the curves is the least classical energy at which the two states meet, with the carrier at its band's edge. Tunnelling or a crossing off the line can make a real activation energy far lower, and a repulsive centre's field adds to it. Marcus's is (released − λ)²/4λ, for the mean relaxation energy λ, where the two are within twofold. A capture is inverted if it releases more than the final charge's relaxation energy. Light's energies are vertical ones, between the level and that band's edge. They're given where they lie in the gap and both charges keep the carrier on the defect, and don't show that it glows. A width is at half height, for a Gaussian. It takes one vibration along the line for all those in the cell, and so is narrower than they would give wherever soft and stiff ones both take part. A cross-section is for direct capture by many phonons alone, into one final structure, and is the coefficient over √(3kT/m), with the density-of-states mass. It leaves out capture through excited or hydrogen-like states, other vibrations, Auger capture and light, so a real one can be far larger. The carrier is taken to be in its band, though many oxides trap holes by themselves. A host's atom between the sites, with an empty site beside it, has sometimes just swung aside by about 1 Å, with its bonds whole. A small v is a vacancy.", "notes_with_values_in_HSE06_unless_they_name_another_method": ["Some of these results are doubtful; see the notes after them."], "band_gap_eV": {"HSE06": 1.14, "DD-r²SCAN": 1.15, "HISS": 1.42, "r²SCAN": 0.77}, "level_above_valence_band_eV": {"HSE06": 0.39, "DD-r²SCAN": 0.44, "HISS": 0.5, "r²SCAN": 0.35}, "distance_between_the_minima_u½Å": {"HSE06": 1.35, "DD-r²SCAN": 1.31, "HISS": 0.91, "r²SCAN": 1.2}, "longest_move_of_an_atom_Å": {"HSE06": 0.08, "DD-r²SCAN": 0.07, "HISS": 0.06, "r²SCAN": 0.07}, "states": [{"charge": 0, "net_spin_μB": 4, "structure_in_HSE06": "One Fe lies on a 4-fold site of Si, with 4 Si at 2.39 to 2.41 Å.", "relaxation_energy_eV": {"HSE06": 0.08, "DD-r²SCAN": 0.08, "HISS": 0.08, "r²SCAN": 0.05}, "phonon_energy_meV": {"HSE06": 20, "DD-r²SCAN": 20, "HISS": 29, "r²SCAN": 19}, "Huang_Rhys_factor": {"HSE06": 3.9, "DD-r²SCAN": 3.9, "HISS": 2.9, "r²SCAN": 2.9}}, {"charge": -1, "net_spin_μB": 5, "structure_in_HSE06": "One Fe lies on a 4-fold site of Si, with 4 Si at 2.39 Å.", "relaxation_energy_eV": {"HSE06": 0.09, "DD-r²SCAN": 0.09, "HISS": 0.08, "r²SCAN": 0.07}, "phonon_energy_meV": {"HSE06": 20, "DD-r²SCAN": 20, "HISS": 30, "r²SCAN": 20}, "Huang_Rhys_factor": {"HSE06": 4.4, "DD-r²SCAN": 4.2, "HISS": 2.7, "r²SCAN": 3.5}}], "electron_capture": {"reaction": "Fe_Si(0) + e⁻ → Fe_Si(-1)", "centre": "neutral", "energy_released_eV": {"HSE06": 0.75, "DD-r²SCAN": 0.71, "HISS": 0.93, "r²SCAN": 0.42}, "barrier_rests_on_an_extended_curve_in": "HISS", "barrier_on_the_curves_eV": {"HSE06": 1.44, "DD-r²SCAN": 1.26, "HISS": "over 2.5", "r²SCAN": 0.37}, "Marcus's_barrier_eV": {"HSE06": 1.35, "DD-r²SCAN": 1.22, "HISS": 2.18, "r²SCAN": 0.51}, "emitted_light_eV": {"HSE06": 0.66, "DD-r²SCAN": 0.62, "HISS": 0.84, "r²SCAN": 0.35}, "its_width_at_0_K_eV": {"HSE06": 0.1, "DD-r²SCAN": 0.1, "HISS": 0.11, "r²SCAN": 0.09}, "absorbed_light_that_frees_the_carrier_eV": {"HSE06": 0.82, "DD-r²SCAN": 0.79, "HISS": 1.01, "r²SCAN": 0.47}, "doubts_on_the_cross_section": "In HSE06 the capture releases over three times its relaxation energy, where one vibration gives far too little, and other routes usually take over.", "direct_multiphonon_cross_section_at_300_K_cm²": {"HSE06": "under 1e-24", "DD-r²SCAN": "under 1e-24", "HISS": "under 1e-24", "r²SCAN": 5.8e-20}, "in_HSE06": {"coupling_eV_per_u½Å": 0.0058, "coupling_taken_at": "Fe_Si(0)", "Sommerfeld_factor_at_300_K": 1.0}}, "hole_capture": {"reaction": "Fe_Si(-1) + h⁺ → Fe_Si(0)", "centre": "attractive", "energy_released_eV": {"HSE06": 0.39, "DD-r²SCAN": 0.44, "HISS": 0.5, "r²SCAN": 0.35}, "barrier_rests_on_an_extended_curve_in": "HSE06, DD-r²SCAN, HISS and r²SCAN", "barrier_on_the_curves_eV": {"HSE06": 0.32, "DD-r²SCAN": 0.48, "HISS": 0.61, "r²SCAN": "0.4 to 0.7, by where the extension begins"}, "Marcus's_barrier_eV": {"HSE06": 0.3, "DD-r²SCAN": 0.39, "HISS": 0.53, "r²SCAN": 0.34}, "emitted_light_eV": {"HSE06": 0.32, "DD-r²SCAN": 0.36, "HISS": 0.41, "r²SCAN": 0.3}, "its_width_at_0_K_eV": {"DD-r²SCAN": 0.09, "HISS": 0.11, "r²SCAN": 0.06}, "absorbed_light_that_frees_the_carrier_eV": {"HSE06": 0.48, "DD-r²SCAN": 0.52, "HISS": 0.58, "r²SCAN": 0.42}, "doubts_on_the_cross_section": "In HSE06 the capture releases over three times its relaxation energy, where one vibration gives far too little, and other routes usually take over. An attractive centre often captures much faster through its hydrogen-like states.", "direct_multiphonon_cross_section_at_300_K_cm²": {"HSE06": 8.7e-17, "DD-r²SCAN": 2.4e-18, "HISS": 1.9e-18}, "its_range_among_the_hybrids_in_decades": 1.7, "in_HSE06": {"coupling_eV_per_u½Å": 0.028, "coupling_taken_at": "Fe_Si(0)", "Sommerfeld_factor_at_300_K": 6.9, "coefficient_at_300_K_cm³_per_s": 1.4e-09, "cross_section_cm²": {"150 K": 3.9e-18, "450 K": 5.5e-16}, "its_activation_energy_near_300_K_eV": 0.12}}, "agreement_between_methods": {"the_level_lies": {"in the gap's lower half": "HSE06, DD-r²SCAN, HISS and r²SCAN"}, "the_lower_barrier_on_the_curves_is": {"the hole's": "HSE06, DD-r²SCAN and HISS"}, "the_electron's_capture_is": {"inverted": "HSE06, DD-r²SCAN, HISS and r²SCAN"}, "the_hole's_capture_is": {"inverted": "HSE06, DD-r²SCAN, HISS and r²SCAN"}, "range_of_λ_among_the_hybrids_as_percent_of_its_mean": 1}, "atoms_in_HSE06": {"orbital_that_takes_the_carrier": "By Löwdin's projections at x = 0.5 and one k-point, which can make like atoms differ, it has 14% on Si3 (mostly p), 12% on Si1 (mostly p), 10% on Si4 (mostly p), 8% on Si2 (mostly p) and 7% on Fe1 (mostly p), and 12% on the half of the atoms that is furthest from the defect.", "bonds_and_near_distances_that_change_most_Å_from_0_to_-1": ["Si5–Si3 2.369 → 2.343", "Si7–Si4 2.367 → 2.343", "Si6–Si2 2.366 → 2.343", "Si7–Si10 2.371 → 2.350", "Si9–Si5 2.370 → 2.350", "Si8–Si4 2.362 → 2.343"], "columns": "atom | place at x = 0, in Å from the defect's middle | move to x = 1, in Å | moments at x = 0 and 1, in μB", "nearest_atoms": ["Fe1 | 0.00 0.00 0.00 | 0.00 0.02 -0.01 | 3.47 3.72", "Si1 | -1.34 -1.39 1.41 | -0.04 0.03 -0.04 | 0.09 0.13", "Si2 | 1.33 -1.39 -1.44 | 0.05 0.02 0.05 | 0.07 0.13", "Si3 | 1.32 1.45 1.39 | 0.06 -0.05 -0.02 | 0.05 0.13", "Si4 | -1.32 1.44 -1.42 | -0.06 -0.04 0.03 | 0.02 0.13", "Si5 | 2.69 0.02 2.70 | 0.04 0.01 0.02 | 0.01 0.03", "Si6 | 2.69 -2.70 -0.02 | 0.03 -0.01 -0.01 | 0.01 0.03", "Si7 | -2.69 0.01 -2.72 | -0.04 0.02 -0.02 | 0.01 0.03", "Si8 | -2.70 2.73 0.00 | -0.03 0.01 -0.02 | 0.01 0.03", "Si9 | 4.07 1.38 4.07 | 0.02 0.00 0.02 | 0.00 0.02", "Si10 | -4.07 1.38 -4.08 | -0.03 0.00 -0.02 | 0.00 0.02"]}, "curves_in_HSE06": {"columns": "x | Q in u½Å | the cell's energy in eV above its own minimum, of Fe_Si(0) | of Fe_Si(-1). Brackets mark a point that the curve leaves out, as one charge's electrons are changing their state there or before it, and a dash one that wasn't obtained.", "points": ["-5.25 | -7.08 | 2.599 | 3.497", "-3.88 | -5.23 | 1.403 | 2.142", "-2.58 | -3.48 | 0.610 | 1.149", "-1.30 | -1.75 | 0.149 | 0.467", "0.00 | 0.00 | 0.000 | 0.087", "0.25 | 0.34 | 0.005 | 0.049", "0.50 | 0.67 | 0.021 | 0.022", "0.75 | 1.01 | 0.046 | 0.005", "1.00 | 1.35 | (0.077) | 0.000", "2.27 | 3.06 | (0.210) | 0.136", "3.68 | 4.96 | – | 0.593", "5.14 | 6.93 | – | 1.397", "6.68 | 9.00 | – | 2.601"]}, "host_crystal": {"primitive_cell_Å": ["0.0000 2.7221 -2.7221", "-2.7221 -2.7221 0.0000", "0.0000 2.7221 2.7221"], "supercell_matrix": [[-3, -6, -3], [-3, 0, 3], [-3, 0, -3]], "nearest_image_Å": 16.3, "means_over_directions_in_HSE06": {"optical_permittivity": 11.22, "static_permittivity": 11.2}, "masses_of_one_band_and_valley_in_HSE06": {"electron": {"density_of_states": 0.32, "harmonic_mean": 0.26}, "hole": {"density_of_states": 0.57, "harmonic_mean": 0.22}}}, "notes_on_the_results": {"notes_with_values_in_HSE06_unless_they_name_another_method": ["In the search for starts Fe_Si(0) had another spin within 0.1 eV, so its spin is undecided.", "In HSE06 the carrier changes its orbital on the defect between the minima. The curves keep to one orbital, so barriers beyond that change are less sure."]}, "run_times": ["HSE06 relaxation and search for lower electronic states in our DFT code, 3 runs (216 atoms): 114 to 144 s each on one H200.", "HSE06 in our DFT code: both charges' relaxations, the points of both curves, and the searches for lower electronic states (216 atoms): 836 s on one H200.", "HSE06 relaxation of the perfect supercell, and band edges in the primitive cell, in our DFT code (216 atoms): 16 s on one H200.", "HSE06 electron–phonon couplings with the band edges in our DFT code (216 atoms): 261 s on one H200.", "DD-r²SCAN in our DFT code: both charges' relaxations, the points of both curves, and the searches for lower electronic states (216 atoms): 1,023 s on one H200.", "DD-r²SCAN relaxation of the perfect supercell, and band edges in the primitive cell, in our DFT code (216 atoms): 21 s on one H200.", "HISS in our DFT code: both charges' relaxations, the points of both curves, and the searches for lower electronic states (216 atoms): 771 s on one H200.", "HISS relaxation of the perfect supercell, and band edges in the primitive cell, in our DFT code (216 atoms): 29 s on one H200.", "r²SCAN in our DFT code: both charges' relaxations, the points of both curves, and the searches for lower electronic states (216 atoms): 4,063 s on 32 vCPUs (AMD EPYC).", "r²SCAN relaxation of the perfect supercell, and band edges in the primitive cell, in our DFT code (216 atoms): 48 s on 32 vCPUs (AMD EPYC)."]}